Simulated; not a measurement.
{"formula": "CaGa4S7", "space_group": "Pmn2_1", "property": "spontaneous polarisation and its reversal", "method": {"name": "r²SCAN, by the Berry phase along a path from a relaxed non-polar structure, at 0 K", "program": "The DFT code, with our own scripts for that structure, the path, the branch and the barrier", "known_error": "In our tests on 22 ferroelectric phases, the polarisation at 0 K was typically 28% from the one measured at finite temperature and usually too high, by half or more in all five with barriers under 5 meV per atom. At worst it was 6.6 times the measured one in SrBi₂Ta₂O₉ and 3.5 times in Sn₂P₂S₆, or 1.9 and 2.3 times other published values, which we took up only after seeing those misses. No measurement tests the barrier or the field."}, "notes": ["The polarisation is the change from the reference, a non-polar structure halfway to the reversed crystal, on the one branch that the Berry phase follows over 11 points of a path from there to the crystal, which are interpolated and not relaxed. It is the charge that this route carries, and one that moves other atoms, or turns whole molecules, can give another size or the opposite sign.", "The reference was relaxed with its symmetry held, and is given with its own axes, origin and order of sites.", "The shifts of the crystal's sites run from the reference to the crystal, and are measured from the mean of the S atoms.", "The reference is the top of the path. Another route could be easier.", "The ideal field comes from the path's steepest slope of the energy against the polarisation, with the whole crystal turning over at once. Real crystals switch at far lower fields, by moving the walls between domains, if they don't break down first.", "Of three far references that were found, DFT was given only the two that a learned potential, PET-OMat, chose after relaxing each itself. No value here is the potential's.", "References were sought only in the crystal's primitive cell. An antipolar order that needs a larger cell wasn't tried, and could lie far lower, even below the crystal.", "The remaining notes are on the crystal's structure and ground state.", "The gap in r²SCAN is typically 20 to 30% too narrow, by our tests."], "caution": "Some of these results are doubtful; see the notes after them.", "values": {"spontaneous_polarisation_μC_per_cm2": 33.5, "switching_barrier_upper_bound_meV_per_atom": 102, "polar_well_depth_upper_bound_meV_per_atom": 102, "ideal_switching_field_upper_bound_MV_per_cm": 53.5, "its_components_along_the_axes_μC_per_cm2": {"c": -33.5}, "quanta_between_branches_μC_per_cm2": {"c": 17.0}, "shifts_along_the_polarisation_Å": {"Ca": -0.93, "Ga1": 0.74, "Ga2": 0.67, "S1": -0.12, "S2": -0.07, "S3": 0.17, "S4": -0.04}, "reference_band_gap_eV": 2.28, "reference_energy_above_the_crystal_meV_per_atom": 102, "reference_structure": {"space_group": "Pmmn", "origin_choice": 2, "cell": {"a": 5.222, "b": 15.865, "c": 6.312}, "sites": [["Ca", "2a", 0.25, 0.25, 0.0481], ["Ga", "4e", 0.25, 0.5121, 0.8227], ["Ga", "4e", 0.25, 0.6322, 0.351], ["S", "2b", 0.25, 0.75, 0.1474], ["S", "4e", 0.25, 0.1212, 0.7051], ["S", "4e", 0.25, 0.5027, 0.1887], ["S", "4e", 0.25, 0.6462, 0.7063]]}}, "structure": {"cell": {"a": 15.043, "b": 6.261, "c": 6.08}, "sites": [["Ca", "2a", 0, 0.0802, 0], ["Ga", "4b", 0.1209, 0.6512, 0.2265], ["Ga", "4b", 0.2491, 0.8336, 0.7377], ["S", "2a", 0, 0.8192, 0.3668], ["S", "4b", 0.1158, 0.7246, 0.86], ["S", "4b", 0.1168, 0.303, 0.3202], ["S", "4b", 0.249, 0.8128, 0.3539]], "relaxed_in": "r²SCAN", "starting_structure": "a calculated one from the Alexandria database"}, "ground_state": {"method": "r²SCAN", "program": "dft", "energy_above_hull_meV_per_atom": 50, "magnetic_order": "none"}, "notes_on_the_results": {"notes": ["The path has a gap at every point that was calculated.", "The search went on to far references, which take a large shear, or a shift of over 1.2 Å for some atom or 0.56 Å as a root mean square. Their paths' values are printed only for comparison, since a real crystal may well not switch by so long a route.", "A far one, in space group P2/c, lies 203 meV per atom above the crystal. Its unrelaxed path's barrier is 349 meV per atom, and it carries 8.0 μC/cm².", "A far one, in space group I4/mmm, lies 336 meV per atom above the crystal. It gives no polarisation, since it has no gap, or one under 0.15 eV, in r²SCAN (whose gaps are usually too narrow)."]}, "run_times": {"this_property": ["r²SCAN relaxation, 7 runs (24 atoms): from 10 s (18 k-points, 2 steps) to 31 s (18 k-points, 9 steps) on 16 vCPUs, summing to 2.4 min.", "r²SCAN single point, 2 runs (24 atoms): 14 s (72 k-points) and 18 s (84 k-points) on 16 vCPUs (Intel Xeon).", "r²SCAN single point with band energies, 4 runs (24 atoms, 18 k-points): from 10 s (bands at 49 k-points) to 15 s (bands at 15 k-points) on 16 vCPUs, summing to 49 s.", "r²SCAN single point with band energies, 2 runs (24 atoms, 18 k-points): 30 s (bands at 7 k-points) and 36 s (bands at 11 k-points) on 4 vCPUs (Intel Xeon).", "r²SCAN single point with Berry-phase polarisation, 14 runs (24 atoms, 60 k-points): 63 to 88 s each on 4 vCPUs (Intel Xeon), summing to 18 min.", "r²SCAN single point with Berry-phase polarisation, 11 runs (24 atoms, 72 k-points): 23 to 38 s each on 16 vCPUs (Intel Xeon), summing to 5.1 min.", "The learned potential PET-OMat, screening of polarisation-switching paths (24 atoms, 3 paths): 24 s on 4 vCPUs (AMD EPYC).", "Together these used 3.6 vCPU-hours."]}}